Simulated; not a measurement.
{"material": "amorphous Sc₀.₇Ca₀.₃O₁.₃₅ on 4H-SiC", "family": "amorphous insulators on GaN and silicon carbide", "design": {"channel": "4H-SiC", "host": "Sc", "guest": "Ca", "share": 0.3, "nitrogen": 0}, "what": "one periodic stack of amorphous Sc₀.₇Ca₀.₃O₁.₃₅ and 4H-SiC(0001), with two interfaces", "formula": "Ca13Sc30C120H24O70Si120", "method": "Quenched from the melt with the learned potential PET-MAD, and partly relaxed in r²SCAN with the channel's inner planes held. The barriers use this stack's line-up, HSE06 edges for the channel, and dielectric-dependent PBE0 edges for the vibrating glass. The channel is two mirrored halves, whose backs are capped with hydrogen and face each other across a gap.", "check_against_measurements": {"summary": "Barriers for holes were compared with 18 photoemission values from three groups, mostly of simple oxides on GaN. A change of insulator within one group's values was 0.63 eV off, against 1.03 eV for predicting no change, but among the metal oxides alone it was hardly better than predicting no change. Barriers for electrons failed the same check (1.6 eV off, no better than no change), and oxynitrides, the interface's own dipole and the other properties are unchecked.", "properties": {"barrier for holes": {"bar": "missed, with an error in a change of 0.63 eV, where 0.5 was allowed and predicting no change gives 1.03", "least_change_taken_as_resolved": "0.65 eV"}}, "failed": {"barrier for electrons": "an error in a change of 1.63 eV, against a bar of 0.50 and 1.60 for predicting no change"}}, "known_limit": "Against 12 measured cases on GaN and SiC, ten of this method's conduction edges were within about 0.8 eV, as often high as low. MgO's was about 3 eV too low, and that of an oxide of Al and Ti 1.5 eV too high. So a change in the barrier for electrons between insulators was no better than predicting none.", "caveats": ["By our own rule, a cell is partly crystallised if its cations' strongest Bragg peak is over half a perfect crystal's. Glassy ones have 0.15 to 0.4 of it, and some lie between.", "The hybrid's gaps of these glasses can miss those of real films by about 2 eV either way. Silica's is 9.9 eV against a measured 8.9 (Afanas'ev and Stesmans, 2000), and MgO's barriers on GaN are 2.3 eV for holes and 0.1 for electrons, against a measured 1.2 and 2.8 (Supardan and colleagues, 2019)."], "quench_ps": 13.8, "partly_crystallised": false, "strongest_bragg_peak_of_the_cations": 0.167, "barriers_ev": {"electrons": 0.043, "holes": 2.577}, "r2scan_gap_at_one_k_point_ev": 2.509, "largest_force_left_ev_angstrom": 0.098, "structure_from_learned_potential": {"lattice_angstrom": [[9.228, 5.328, 0.0], [-9.228, 5.328, 0.0], [0.0, 0.0, 46.36]], "sites_fractional": [["Si", 0.9996, 0.4999, 0.5911], ["Si", 0.1741, 0.8353, 0.5923], ["Si", 0.0002, 0.0027, 0.5926], ["Si", 0.1677, 0.3379, 0.5927], ["Si", 0.3357, 0.6682, 0.5916], ["Si", 0.3323, 0.168, 0.5923], ["Si", 0.5034, 0.5037, 0.5933], ["Si", 0.6685, 0.8374, 0.5908], ["Si", 0.503, 0.0045, 0.5903], ["Si", 0.6677, 0.336, 0.5907], ["Si", 0.8351, 0.6688, 0.5899], ["Si", 0.8383, 0.1678, 0.5892], ["C", 0.1681, 0.6662, 0.578], ["C", 0.336, 0.0037, 0.5776], ["C", 0.1659, 0.1689, 0.5787], ["C", 0.3365, 0.502, 0.5787], ["C", 0.5009, 0.8355, 0.5775], ["C", 0.5005, 0.3354, 0.5785], ["C", 0.6674, 0.6695, 0.5778], ["C", 0.8355, 0.0004, 0.5771], ["C", 0.6705, 0.1706, 0.5774], ["C", 0.8339, 0.5011, 0.5771], ["C", 0.0045, 0.8374, 0.5786], ["C", 0.0025, 0.3358, 0.577], ["Si", 0.1669, 0.6665, 0.5372], ["Si", 0.3334, 0.0006, 0.537], ["Si", 0.1662, 0.1669, 0.5375], ["Si", 0.3339, 0.5001, 0.5375], ["Si", 0.4997, 0.8333, 0.5368], ["Si", 0.4998, 0.3338, 0.5373], ["Si", 0.6662, 0.6669, 0.537], ["Si", 0.834, 0.9997, 0.5366], ["Si", 0.6672, 0.1676, 0.5366], ["Si", 0.8333, 0.4999, 0.5366], ["Si", 0.0012, 0.8347, 0.5374], ["Si", 0.0009, 0.334, 0.5367], ["C", 0.1667, 0.5, 0.5233], ["C", 0.3333, 0.8333, 0.5233], ["C", 0.1667, 1.0, 0.5233], ["C", 0.3333, 0.3333, 0.5233], ["C", 0.5, 0.6667, 0.5233], ["C", 0.5, 0.1667, 0.5233], ["C", 0.6667, 0.5, 0.5233], ["C", 0.8333, 0.8333, 0.5233], ["C", 0.6667, 1.0, 0.5233], ["C", 0.8333, 0.3333, 0.5233], ["C", 0.0, 0.6667, 0.5233], ["C", 0.0, 0.1667, 0.5233], ["Si", 0.1667, 0.5, 0.4825], ["Si", 0.3333, 0.8333, 0.4825], ["Si", 0.1667, 1.0, 0.4825], ["Si", 0.3333, 0.3333, 0.4825], ["Si", 0.5, 0.6667, 0.4825], ["Si", 0.5, 0.1667, 0.4825], ["Si", 0.6667, 0.5, 0.4825], ["Si", 0.8333, 0.8333, 0.4825], ["Si", 0.6667, 1.0, 0.4825], ["Si", 0.8333, 0.3333, 0.4825], ["Si", 0.0, 0.6667, 0.4825], ["Si", 0.0, 0.1667, 0.4825], ["C", 0.1667, 0.6667, 0.4689], ["C", 0.3333, 0.0, 0.4689], ["C", 0.1667, 0.1667, 0.4689], ["C", 0.3333, 0.5, 0.4689], ["C", 0.5, 0.8333, 0.4689], ["C", 0.5, 0.3333, 0.4689], ["C", 0.6667, 0.6667, 0.4689], ["C", 0.8333, 0.0, 0.4689], ["C", 0.6667, 0.1667, 0.4689], ["C", 0.8333, 0.5, 0.4689], ["C", 0.0, 0.8333, 0.4689], ["C", 0.0, 0.3333, 0.4689], ["Si", 0.1667, 0.6667, 0.4282], ["Si", 0.3333, 0.0, 0.4282], ["Si", 0.1667, 0.1667, 0.4282], ["Si", 0.3333, 0.5, 0.4282], ["Si", 0.5, 0.8333, 0.4282], ["Si", 0.5, 0.3333, 0.4282], ["Si", 0.6667, 0.6667, 0.4282], ["Si", 0.8333, 0.0, 0.4282], ["Si", 0.6667, 0.1667, 0.4282], ["Si", 0.8333, 0.5, 0.4282], ["Si", 0.0, 0.8333, 0.4282], ["Si", 0.0, 0.3333, 0.4282], ["C", 1.0, 0.5, 0.4147], ["C", 0.1667, 0.8333, 0.4147], ["C", 0.0, 0.0, 0.4147], ["C", 0.1667, 0.3333, 0.4147], ["C", 0.3333, 0.6667, 0.4147], ["C", 0.3333, 0.1667, 0.4147], ["C", 0.5, 0.5, 0.4147], ["C", 0.6667, 0.8333, 0.4147], ["C", 0.5, 1.0, 0.4147], ["C", 0.6667, 0.3333, 0.4147], ["C", 0.8333, 0.6667, 0.4147], ["C", 0.8333, 0.1667, 0.4147], ["Si", 1.0, 0.5, 0.3739], ["Si", 0.1667, 0.8333, 0.3739], ["Si", 0.0, 0.0, 0.3739], ["Si", 0.1667, 0.3333, 0.3739], ["Si", 0.3333, 0.6667, 0.3739], ["Si", 0.3333, 0.1667, 0.3739], ["Si", 0.5, 0.5, 0.3739], ["Si", 0.6667, 0.8333, 0.3739], ["Si", 0.5, 1.0, 0.3739], ["Si", 0.6667, 0.3333, 0.3739], ["Si", 0.8333, 0.6667, 0.3739], ["Si", 0.8333, 0.1667, 0.3739], ["C", 0.1667, 0.6667, 0.3603], ["C", 0.3333, 0.0, 0.3603], ["C", 0.1667, 0.1667, 0.3603], ["C", 0.3333, 0.5, 0.3603], ["C", 0.5, 0.8333, 0.3603], ["C", 0.5, 0.3333, 0.3603], ["C", 0.6667, 0.6667, 0.3603], ["C", 0.8333, 0.0, 0.3603], ["C", 0.6667, 0.1667, 0.3603], ["C", 0.8333, 0.5, 0.3603], ["C", 0.0, 0.8333, 0.3603], ["C", 0.0, 0.3333, 0.3603], ["H", 0.1667, 0.6667, 0.3372], ["H", 0.3333, 0.0, 0.3372], ["H", 0.1667, 0.1667, 0.3372], ["H", 0.3333, 0.5, 0.3372], ["H", 0.5, 0.8333, 0.3372], ["H", 0.5, 0.3333, 0.3372], ["H", 0.6667, 0.6667, 0.3372], ["H", 0.8333, 0.0, 0.3372], ["H", 0.6667, 0.1667, 0.3372], ["H", 0.8333, 0.5, 0.3372], ["H", 0.0, 0.8333, 0.3372], ["H", 0.0, 0.3333, 0.3372], ["Si", 0.9996, 0.5, 0.0006], ["Si", 0.1637, 0.8371, 0.0019], ["Si", 0.9932, 0.0003, 0.998], ["Si", 0.1685, 0.3335, 0.9968], ["Si", 0.3306, 0.6674, 0.9989], ["Si", 0.3338, 0.1676, 0.9984], ["Si", 0.4981, 0.5016, 0.9999], ["Si", 0.6643, 0.8363, 0.0014], ["Si", 0.4968, 0.9995, 0.9996], ["Si", 0.6661, 0.3356, 0.0006], ["Si", 0.835, 0.668, 0.0014], ["Si", 0.8316, 0.167, 0.999], ["C", 0.1652, 0.6679, 0.0135], ["C", 0.3329, 0.0023, 0.0137], ["C", 0.1646, 0.1658, 0.0117], ["C", 0.3312, 0.5009, 0.0125], ["C", 0.4961, 0.8328, 0.0135], ["C", 0.4986, 0.3349, 0.0132], ["C", 0.6662, 0.668, 0.0135], ["C", 0.8314, 0.0021, 0.0137], ["C", 0.6654, 0.1672, 0.0131], ["C", 0.8338, 0.5007, 0.0141], ["C", 0.9971, 0.8369, 0.014], ["C", 0.0007, 0.3331, 0.0123], ["Si", 0.1667, 0.6666, 0.0543], ["Si", 0.3336, 0.0009, 0.0543], ["Si", 0.1662, 0.1665, 0.0532], ["Si", 0.3325, 0.4998, 0.0537], ["Si", 0.4989, 0.8331, 0.0543], ["Si", 0.4993, 0.3333, 0.0541], ["Si", 0.6664, 0.6667, 0.0544], ["Si", 0.8336, 0.0008, 0.0543], ["Si", 0.6665, 0.1666, 0.0541], ["Si", 0.8335, 0.5, 0.0547], ["Si", 0.9995, 0.8346, 0.0545], ["Si", 0.0004, 0.3329, 0.0536], ["C", 0.1667, 0.5, 0.0678], ["C", 0.3333, 0.8333, 0.0678], ["C", 0.1667, 1.0, 0.0678], ["C", 0.3333, 0.3333, 0.0678], ["C", 0.5, 0.6667, 0.0678], ["C", 0.5, 0.1667, 0.0678], ["C", 0.6667, 0.5, 0.0678], ["C", 0.8333, 0.8333, 0.0678], ["C", 0.6667, 1.0, 0.0678], ["C", 0.8333, 0.3333, 0.0678], ["C", 0.0, 0.6667, 0.0678], ["C", 0.0, 0.1667, 0.0678], ["Si", 0.1667, 0.5, 0.1086], ["Si", 0.3333, 0.8333, 0.1086], ["Si", 0.1667, 1.0, 0.1086], ["Si", 0.3333, 0.3333, 0.1086], ["Si", 0.5, 0.6667, 0.1086], ["Si", 0.5, 0.1667, 0.1086], ["Si", 0.6667, 0.5, 0.1086], ["Si", 0.8333, 0.8333, 0.1086], ["Si", 0.6667, 1.0, 0.1086], ["Si", 0.8333, 0.3333, 0.1086], ["Si", 0.0, 0.6667, 0.1086], ["Si", 0.0, 0.1667, 0.1086], ["C", 0.1667, 0.6667, 0.1222], ["C", 0.3333, 0.0, 0.1222], ["C", 0.1667, 0.1667, 0.1222], ["C", 0.3333, 0.5, 0.1222], ["C", 0.5, 0.8333, 0.1222], ["C", 0.5, 0.3333, 0.1222], ["C", 0.6667, 0.6667, 0.1222], ["C", 0.8333, 0.0, 0.1222], ["C", 0.6667, 0.1667, 0.1222], ["C", 0.8333, 0.5, 0.1222], ["C", 0.0, 0.8333, 0.1222], ["C", 0.0, 0.3333, 0.1222], ["Si", 0.1667, 0.6667, 0.1629], ["Si", 0.3333, 0.0, 0.1629], ["Si", 0.1667, 0.1667, 0.1629], ["Si", 0.3333, 0.5, 0.1629], ["Si", 0.5, 0.8333, 0.1629], ["Si", 0.5, 0.3333, 0.1629], ["Si", 0.6667, 0.6667, 0.1629], ["Si", 0.8333, 0.0, 0.1629], ["Si", 0.6667, 0.1667, 0.1629], ["Si", 0.8333, 0.5, 0.1629], ["Si", 0.0, 0.8333, 0.1629], ["Si", 0.0, 0.3333, 0.1629], ["C", 1.0, 0.5, 0.1764], ["C", 0.1667, 0.8333, 0.1764], ["C", 0.0, 0.0, 0.1764], ["C", 0.1667, 0.3333, 0.1764], ["C", 0.3333, 0.6667, 0.1764], ["C", 0.3333, 0.1667, 0.1764], ["C", 0.5, 0.5, 0.1764], ["C", 0.6667, 0.8333, 0.1764], ["C", 0.5, 1.0, 0.1764], ["C", 0.6667, 0.3333, 0.1764], ["C", 0.8333, 0.6667, 0.1764], ["C", 0.8333, 0.1667, 0.1764], ["Si", 1.0, 0.5, 0.2172], ["Si", 0.1667, 0.8333, 0.2172], ["Si", 0.0, 0.0, 0.2172], ["Si", 0.1667, 0.3333, 0.2172], ["Si", 0.3333, 0.6667, 0.2172], ["Si", 0.3333, 0.1667, 0.2172], ["Si", 0.5, 0.5, 0.2172], ["Si", 0.6667, 0.8333, 0.2172], ["Si", 0.5, 1.0, 0.2172], ["Si", 0.6667, 0.3333, 0.2172], ["Si", 0.8333, 0.6667, 0.2172], ["Si", 0.8333, 0.1667, 0.2172], ["C", 0.1667, 0.6667, 0.2308], ["C", 0.3333, 0.0, 0.2308], ["C", 0.1667, 0.1667, 0.2308], ["C", 0.3333, 0.5, 0.2308], ["C", 0.5, 0.8333, 0.2308], ["C", 0.5, 0.3333, 0.2308], ["C", 0.6667, 0.6667, 0.2308], ["C", 0.8333, 0.0, 0.2308], ["C", 0.6667, 0.1667, 0.2308], ["C", 0.8333, 0.5, 0.2308], ["C", 0.0, 0.8333, 0.2308], ["C", 0.0, 0.3333, 0.2308], ["H", 0.1667, 0.6667, 0.2539], ["H", 0.3333, 0.0, 0.2539], ["H", 0.1667, 0.1667, 0.2539], ["H", 0.3333, 0.5, 0.2539], ["H", 0.5, 0.8333, 0.2539], ["H", 0.5, 0.3333, 0.2539], ["H", 0.6667, 0.6667, 0.2539], ["H", 0.8333, 0.0, 0.2539], ["H", 0.6667, 0.1667, 0.2539], ["H", 0.8333, 0.5, 0.2539], ["H", 0.0, 0.8333, 0.2539], ["H", 0.0, 0.3333, 0.2539], ["O", 0.4191, 0.3448, 0.7373], ["O", 0.2738, 0.8466, 0.9115], ["Ca", 0.4801, 0.5123, 0.7039], ["Sc", 0.7878, 0.0242, 0.8139], ["O", 0.1871, 0.1412, 0.7677], ["Ca", 0.0062, 0.3291, 0.9336], ["Sc", 0.8045, 0.9954, 0.9352], ["O", 0.0747, 0.8432, 0.7952], ["O", 0.0453, 0.7856, 0.7282], ["O", 0.4418, 0.9694, 0.7365], ["O", 0.4983, 0.5076, 0.7966], ["Sc", 0.9453, 0.6845, 0.7659], ["O", 0.2489, 0.069, 0.6968], ["O", 0.9871, 0.4841, 0.6264], ["O", 0.3264, 0.1683, 0.6272], ["O", 0.8314, 0.1616, 0.9634], ["O", 0.9884, 0.003, 0.629], ["O", 0.9467, 0.4081, 0.6834], ["O", 0.4915, 0.2178, 0.9055], ["Sc", 0.3906, 0.2998, 0.7803], ["O", 0.2554, 0.7012, 0.7748], ["O", 0.779, 0.322, 0.9147], ["O", 0.001, 0.5045, 0.9645], ["O", 0.5673, 0.2789, 0.7853], ["O", 0.9235, 0.1264, 0.9001], ["Ca", 0.0139, 0.8237, 0.6502], ["O", 0.6718, 0.7961, 0.9137], ["Ca", 0.6047, 0.2934, 0.7314], ["Sc", 0.2163, 0.2006, 0.7246], ["Sc", 0.6721, 0.3807, 0.883], ["O", 0.8411, 0.6631, 0.6825], ["O", 0.113, 0.6774, 0.8471], ["O", 0.8329, 0.6622, 0.6249], ["Ca", 0.1696, 0.5215, 0.6584], ["Sc", 0.2631, 0.8895, 0.7113], ["O", 0.7392, 0.1307, 0.6753], ["O", 0.49, 0.4235, 0.8702], ["Sc", 0.8263, 0.3098, 0.6481], ["Sc", 0.5485, 0.4209, 0.8306], ["Sc", 0.4935, 0.8466, 0.6486], ["O", 0.9642, 0.0766, 0.6921], ["O", 0.9731, 0.993, 0.9624], ["Sc", 0.2072, 0.7794, 0.8096], ["Sc", 0.3602, 0.1857, 0.8683], ["O", 0.5202, 0.51, 0.6286], ["Ca", 0.1579, 0.0011, 0.9358], ["Ca", 0.4626, 0.1436, 0.659], ["O", 0.7582, 0.5499, 0.8465], ["O", 0.9701, 0.0394, 0.8317], ["Sc", 0.1646, 0.6982, 0.9426], ["Sc", 0.4548, 0.8598, 0.7702], ["Ca", 0.382, 0.3405, 0.9299], ["Sc", 0.837, 0.5039, 0.938], ["Sc", 0.6023, 0.9873, 0.7072], ["Sc", 0.1175, 0.7907, 0.8822], ["Sc", 0.8168, 0.0057, 0.6555], ["Sc", 0.9568, 0.5885, 0.7043], ["Ca", 0.7349, 0.7025, 0.8782], ["O", 0.0328, 0.34, 0.7443], ["Sc", 0.9188, 0.5126, 0.8358], ["O", 0.8359, 0.6621, 0.9658], ["Ca", 0.1811, 0.1994, 0.6576], ["O", 0.1882, 0.9879, 0.8541], ["O", 0.502, 0.5114, 0.9644], ["O", 0.6335, 0.863, 0.7898], ["Sc", 0.6007, 0.6805, 0.772], ["O", 0.3413, 0.1689, 0.9632], ["O", 0.6624, 0.8374, 0.966], ["O", 0.5582, 0.2404, 0.8484], ["O", 0.1861, 0.8333, 0.6268], ["O", 0.7001, 0.5426, 0.9138], ["O", 0.7432, 0.172, 0.7318], ["Ca", 0.8622, 0.8401, 0.714], ["O", 0.1764, 0.3362, 0.9616], ["O", 0.5131, 0.0114, 0.6255], ["O", 0.3457, 0.6755, 0.6274], ["O", 0.4808, 0.6903, 0.7401], ["O", 0.41, 0.9509, 0.8045], ["O", 0.2119, 0.1749, 0.8981], ["O", 0.4948, 0.9978, 0.9646], ["O", 0.8462, 0.1643, 0.6248], ["O", 0.6735, 0.3428, 0.9654], ["O", 0.6785, 0.0355, 0.8456], ["O", 0.0122, 0.6158, 0.9118], ["Sc", 0.6741, 0.6681, 0.9449], ["O", 0.4322, 0.9353, 0.6812], ["Sc", 0.9233, 0.2395, 0.7081], ["Sc", 0.6789, 0.5141, 0.6515], ["O", 0.7873, 0.7236, 0.7563], ["O", 0.3265, 0.2333, 0.8226], ["O", 0.6495, 0.0399, 0.9152], ["O", 0.8407, 0.3467, 0.8609], ["O", 0.781, 0.1894, 0.7964], ["Sc", 0.5914, 0.17, 0.9368], ["Ca", 0.4796, 0.8304, 0.9295], ["Ca", 0.2314, 0.5564, 0.7365], ["O", 0.6696, 0.8545, 0.6263], ["O", 0.1655, 0.3484, 0.6276], ["O", 0.6723, 0.3389, 0.6275], ["O", 0.951, 0.5272, 0.7933], ["O", 0.1783, 0.6737, 0.6989], ["O", 0.5803, 0.3736, 0.6842], ["Sc", 0.1404, 0.0453, 0.8109], ["O", 0.8467, 0.4848, 0.7396], ["Sc", 0.5844, 0.1425, 0.8147], ["O", 0.3209, 0.6725, 0.9633], ["Sc", 0.0364, 0.0482, 0.8752], ["Sc", 0.7668, 0.155, 0.8808], ["Sc", 0.8772, 0.3449, 0.7669], ["O", 0.6511, 0.8524, 0.6837], ["O", 0.2384, 0.3724, 0.6971], ["O", 0.1527, 0.8392, 0.9669], ["O", 0.9726, 0.8605, 0.8938]]}, "structure_after_r2scan": {"lattice_angstrom": [[9.228, 5.328, 0.0], [-9.228, 5.328, 0.0], [0.0, 0.0, 46.36]], "sites_fractional": [["Si", 0.9993, 0.4989, 0.591], ["Si", 0.1739, 0.8341, 0.5922], ["Si", 0.9996, 0.0014, 0.5923], ["Si", 0.1674, 0.3364, 0.5925], ["Si", 0.335, 0.6669, 0.5913], ["Si", 0.3319, 0.1666, 0.5922], ["Si", 0.5029, 0.5022, 0.5931], ["Si", 0.6676, 0.836, 0.5905], ["Si", 0.5026, 0.0035, 0.5902], ["Si", 0.6676, 0.3349, 0.5906], ["Si", 0.8347, 0.6679, 0.5898], ["Si", 0.838, 0.1666, 0.5891], ["C", 0.1676, 0.6651, 0.578], ["C", 0.3357, 0.0027, 0.5776], ["C", 0.1659, 0.1679, 0.5787], ["C", 0.3362, 0.5009, 0.5787], ["C", 0.5003, 0.8346, 0.5775], ["C", 0.5003, 0.3342, 0.5786], ["C", 0.6671, 0.6686, 0.5779], ["C", 0.8349, 0.9993, 0.577], ["C", 0.6704, 0.1695, 0.5775], ["C", 0.8338, 0.5004, 0.5772], ["C", 0.0041, 0.8361, 0.5787], ["C", 0.0022, 0.3348, 0.5771], ["Si", 0.1667, 0.6661, 0.5371], ["Si", 0.3334, 0.0004, 0.5371], ["Si", 0.1662, 0.1667, 0.5375], ["Si", 0.3339, 0.4999, 0.5375], ["Si", 0.4996, 0.8331, 0.5368], ["Si", 0.4998, 0.3335, 0.5373], ["Si", 0.6661, 0.6668, 0.537], ["Si", 0.8339, 0.9996, 0.5365], ["Si", 0.6672, 0.1674, 0.5366], ["Si", 0.8333, 0.4997, 0.5366], ["Si", 0.0012, 0.8344, 0.5374], ["Si", 0.0009, 0.3338, 0.5367], ["C", 0.1667, 0.5, 0.5233], ["C", 0.3333, 0.8333, 0.5233], ["C", 0.1667, 1.0, 0.5233], ["C", 0.3333, 0.3333, 0.5233], ["C", 0.5, 0.6667, 0.5233], ["C", 0.5, 0.1667, 0.5233], ["C", 0.6667, 0.5, 0.5233], ["C", 0.8333, 0.8333, 0.5233], ["C", 0.6667, 1.0, 0.5233], ["C", 0.8333, 0.3333, 0.5233], ["C", 0.0, 0.6667, 0.5233], ["C", 0.0, 0.1667, 0.5233], ["Si", 0.1667, 0.5, 0.4825], ["Si", 0.3333, 0.8333, 0.4825], ["Si", 0.1667, 1.0, 0.4825], ["Si", 0.3333, 0.3333, 0.4825], ["Si", 0.5, 0.6667, 0.4825], ["Si", 0.5, 0.1667, 0.4825], ["Si", 0.6667, 0.5, 0.4825], ["Si", 0.8333, 0.8333, 0.4825], ["Si", 0.6667, 1.0, 0.4825], ["Si", 0.8333, 0.3333, 0.4825], ["Si", 0.0, 0.6667, 0.4825], ["Si", 0.0, 0.1667, 0.4825], ["C", 0.1667, 0.6667, 0.4689], ["C", 0.3333, 0.0, 0.4689], ["C", 0.1667, 0.1667, 0.4689], ["C", 0.3333, 0.5, 0.4689], ["C", 0.5, 0.8333, 0.4689], ["C", 0.5, 0.3333, 0.4689], ["C", 0.6667, 0.6667, 0.4689], ["C", 0.8333, 0.0, 0.4689], ["C", 0.6667, 0.1667, 0.4689], ["C", 0.8333, 0.5, 0.4689], ["C", 0.0, 0.8333, 0.4689], ["C", 0.0, 0.3333, 0.4689], ["Si", 0.1667, 0.6667, 0.4282], ["Si", 0.3333, 0.0, 0.4282], ["Si", 0.1667, 0.1667, 0.4282], ["Si", 0.3333, 0.5, 0.4282], ["Si", 0.5, 0.8333, 0.4282], ["Si", 0.5, 0.3333, 0.4282], ["Si", 0.6667, 0.6667, 0.4282], ["Si", 0.8333, 0.0, 0.4282], ["Si", 0.6667, 0.1667, 0.4282], ["Si", 0.8333, 0.5, 0.4282], ["Si", 0.0, 0.8333, 0.4282], ["Si", 0.0, 0.3333, 0.4282], ["C", 1.0, 0.5, 0.4147], ["C", 0.1667, 0.8333, 0.4147], ["C", 0.0, 0.0, 0.4147], ["C", 0.1667, 0.3333, 0.4147], ["C", 0.3333, 0.6667, 0.4147], ["C", 0.3333, 0.1667, 0.4147], ["C", 0.5, 0.5, 0.4147], ["C", 0.6667, 0.8333, 0.4147], ["C", 0.5, 1.0, 0.4147], ["C", 0.6667, 0.3333, 0.4147], ["C", 0.8333, 0.6667, 0.4147], ["C", 0.8333, 0.1667, 0.4147], ["Si", 1.0, 0.5, 0.3739], ["Si", 0.1667, 0.8333, 0.3739], ["Si", 0.0, 0.0, 0.3739], ["Si", 0.1667, 0.3333, 0.3739], ["Si", 0.3333, 0.6667, 0.3739], ["Si", 0.3333, 0.1667, 0.3739], ["Si", 0.5, 0.5, 0.3739], ["Si", 0.6667, 0.8333, 0.3739], ["Si", 0.5, 1.0, 0.3739], ["Si", 0.6667, 0.3333, 0.3739], ["Si", 0.8333, 0.6667, 0.3739], ["Si", 0.8333, 0.1667, 0.3739], ["C", 0.1667, 0.6667, 0.3603], ["C", 0.3333, 0.0, 0.3603], ["C", 0.1667, 0.1667, 0.3603], ["C", 0.3333, 0.5, 0.3603], ["C", 0.5, 0.8333, 0.3603], ["C", 0.5, 0.3333, 0.3603], ["C", 0.6667, 0.6667, 0.3603], ["C", 0.8333, 0.0, 0.3603], ["C", 0.6667, 0.1667, 0.3603], ["C", 0.8333, 0.5, 0.3603], ["C", 0.0, 0.8333, 0.3603], ["C", 0.0, 0.3333, 0.3603], ["H", 0.1667, 0.6667, 0.3372], ["H", 0.3333, 0.0, 0.3372], ["H", 0.1667, 0.1667, 0.3372], ["H", 0.3333, 0.5, 0.3372], ["H", 0.5, 0.8333, 0.3372], ["H", 0.5, 0.3333, 0.3372], ["H", 0.6667, 0.6667, 0.3372], ["H", 0.8333, 0.0, 0.3372], ["H", 0.6667, 0.1667, 0.3372], ["H", 0.8333, 0.5, 0.3372], ["H", 0.0, 0.8333, 0.3372], ["H", 0.0, 0.3333, 0.3372], ["Si", 0.9991, 0.4971, 0.0009], ["Si", 0.1636, 0.8339, 0.0018], ["Si", 0.9937, 0.998, 0.9985], ["Si", 0.1678, 0.3309, 0.9971], ["Si", 0.331, 0.6646, 0.9992], ["Si", 0.3326, 0.1646, 0.9986], ["Si", 0.4963, 0.4977, 0.9999], ["Si", 0.6638, 0.8331, 0.0014], ["Si", 0.4962, 0.9961, 0.9999], ["Si", 0.665, 0.3325, 0.0007], ["Si", 0.8348, 0.6652, 0.0014], ["Si", 0.8302, 0.1639, 0.9991], ["C", 0.1652, 0.6656, 0.0136], ["C", 0.3322, 0.9993, 0.0137], ["C", 0.1643, 0.1638, 0.0119], ["C", 0.3308, 0.4984, 0.0127], ["C", 0.4965, 0.8304, 0.0136], ["C", 0.4979, 0.3323, 0.0132], ["C", 0.6656, 0.6651, 0.0133], ["C", 0.8309, 0.9996, 0.0136], ["C", 0.6645, 0.1647, 0.0131], ["C", 0.8331, 0.4982, 0.0141], ["C", 0.9972, 0.8342, 0.0139], ["C", 0.9996, 0.3302, 0.0123], ["Si", 0.1667, 0.6663, 0.0544], ["Si", 0.3333, 0.0003, 0.0542], ["Si", 0.1661, 0.166, 0.0533], ["Si", 0.3325, 0.4994, 0.0538], ["Si", 0.4989, 0.8326, 0.0543], ["Si", 0.4991, 0.3328, 0.0541], ["Si", 0.6663, 0.6661, 0.0543], ["Si", 0.8334, 0.0004, 0.0542], ["Si", 0.6663, 0.1661, 0.0541], ["Si", 0.8333, 0.4995, 0.0546], ["Si", 0.9994, 0.8341, 0.0545], ["Si", 0.0001, 0.3323, 0.0537], ["C", 0.1667, 0.5, 0.0678], ["C", 0.3333, 0.8333, 0.0678], ["C", 0.1667, 1.0, 0.0678], ["C", 0.3333, 0.3333, 0.0678], ["C", 0.5, 0.6667, 0.0678], ["C", 0.5, 0.1667, 0.0678], ["C", 0.6667, 0.5, 0.0678], ["C", 0.8333, 0.8333, 0.0678], ["C", 0.6667, 1.0, 0.0678], ["C", 0.8333, 0.3333, 0.0678], ["C", 0.0, 0.6667, 0.0678], ["C", 0.0, 0.1667, 0.0678], ["Si", 0.1667, 0.5, 0.1086], ["Si", 0.3333, 0.8333, 0.1086], ["Si", 0.1667, 1.0, 0.1086], ["Si", 0.3333, 0.3333, 0.1086], ["Si", 0.5, 0.6667, 0.1086], ["Si", 0.5, 0.1667, 0.1086], ["Si", 0.6667, 0.5, 0.1086], ["Si", 0.8333, 0.8333, 0.1086], ["Si", 0.6667, 1.0, 0.1086], ["Si", 0.8333, 0.3333, 0.1086], ["Si", 0.0, 0.6667, 0.1086], ["Si", 0.0, 0.1667, 0.1086], ["C", 0.1667, 0.6667, 0.1222], ["C", 0.3333, 0.0, 0.1222], ["C", 0.1667, 0.1667, 0.1222], ["C", 0.3333, 0.5, 0.1222], ["C", 0.5, 0.8333, 0.1222], ["C", 0.5, 0.3333, 0.1222], ["C", 0.6667, 0.6667, 0.1222], ["C", 0.8333, 0.0, 0.1222], ["C", 0.6667, 0.1667, 0.1222], ["C", 0.8333, 0.5, 0.1222], ["C", 0.0, 0.8333, 0.1222], ["C", 0.0, 0.3333, 0.1222], ["Si", 0.1667, 0.6667, 0.1629], ["Si", 0.3333, 0.0, 0.1629], ["Si", 0.1667, 0.1667, 0.1629], ["Si", 0.3333, 0.5, 0.1629], ["Si", 0.5, 0.8333, 0.1629], ["Si", 0.5, 0.3333, 0.1629], ["Si", 0.6667, 0.6667, 0.1629], ["Si", 0.8333, 0.0, 0.1629], ["Si", 0.6667, 0.1667, 0.1629], ["Si", 0.8333, 0.5, 0.1629], ["Si", 0.0, 0.8333, 0.1629], ["Si", 0.0, 0.3333, 0.1629], ["C", 1.0, 0.5, 0.1764], ["C", 0.1667, 0.8333, 0.1764], ["C", 0.0, 0.0, 0.1764], ["C", 0.1667, 0.3333, 0.1764], ["C", 0.3333, 0.6667, 0.1764], ["C", 0.3333, 0.1667, 0.1764], ["C", 0.5, 0.5, 0.1764], ["C", 0.6667, 0.8333, 0.1764], ["C", 0.5, 1.0, 0.1764], ["C", 0.6667, 0.3333, 0.1764], ["C", 0.8333, 0.6667, 0.1764], ["C", 0.8333, 0.1667, 0.1764], ["Si", 1.0, 0.5, 0.2172], ["Si", 0.1667, 0.8333, 0.2172], ["Si", 0.0, 0.0, 0.2172], ["Si", 0.1667, 0.3333, 0.2172], ["Si", 0.3333, 0.6667, 0.2172], ["Si", 0.3333, 0.1667, 0.2172], ["Si", 0.5, 0.5, 0.2172], ["Si", 0.6667, 0.8333, 0.2172], ["Si", 0.5, 1.0, 0.2172], ["Si", 0.6667, 0.3333, 0.2172], ["Si", 0.8333, 0.6667, 0.2172], ["Si", 0.8333, 0.1667, 0.2172], ["C", 0.1667, 0.6667, 0.2308], ["C", 0.3333, 0.0, 0.2308], ["C", 0.1667, 0.1667, 0.2308], ["C", 0.3333, 0.5, 0.2308], ["C", 0.5, 0.8333, 0.2308], ["C", 0.5, 0.3333, 0.2308], ["C", 0.6667, 0.6667, 0.2308], ["C", 0.8333, 0.0, 0.2308], ["C", 0.6667, 0.1667, 0.2308], ["C", 0.8333, 0.5, 0.2308], ["C", 0.0, 0.8333, 0.2308], ["C", 0.0, 0.3333, 0.2308], ["H", 0.1667, 0.6667, 0.2539], ["H", 0.3333, 0.0, 0.2539], ["H", 0.1667, 0.1667, 0.2539], ["H", 0.3333, 0.5, 0.2539], ["H", 0.5, 0.8333, 0.2539], ["H", 0.5, 0.3333, 0.2539], ["H", 0.6667, 0.6667, 0.2539], ["H", 0.8333, 0.0, 0.2539], ["H", 0.6667, 0.1667, 0.2539], ["H", 0.8333, 0.5, 0.2539], ["H", 0.0, 0.8333, 0.2539], ["H", 0.0, 0.3333, 0.2539], ["O", 0.4235, 0.3343, 0.7377], ["O", 0.2782, 0.8326, 0.9111], ["Ca", 0.4777, 0.5023, 0.704], ["Sc", 0.7882, 0.0001, 0.8142], ["O", 0.1932, 0.1238, 0.7681], ["Ca", 0.0069, 0.3223, 0.934], ["Sc", 0.8084, 0.9867, 0.9359], ["O", 0.0789, 0.8242, 0.7957], ["O", 0.051, 0.773, 0.7289], ["O", 0.4392, 0.9383, 0.737], ["O", 0.5023, 0.4848, 0.7971], ["Sc", 0.9489, 0.6656, 0.7661], ["O", 0.2494, 0.0597, 0.6976], ["O", 0.9862, 0.4822, 0.6265], ["O", 0.3251, 0.1651, 0.6272], ["O", 0.8257, 0.1564, 0.9632], ["O", 0.9872, 0.0002, 0.6288], ["O", 0.9519, 0.4001, 0.6832], ["O", 0.4995, 0.2012, 0.9058], ["Sc", 0.3989, 0.2784, 0.7802], ["O", 0.2527, 0.6772, 0.7763], ["O", 0.7869, 0.3162, 0.9151], ["O", 0.0013, 0.5001, 0.9648], ["O", 0.5743, 0.2558, 0.7838], ["O", 0.9291, 0.1151, 0.9001], ["Ca", 0.0146, 0.8223, 0.6498], ["O", 0.6766, 0.7881, 0.9134], ["Ca", 0.6172, 0.297, 0.7297], ["Sc", 0.2192, 0.1907, 0.7252], ["Sc", 0.6762, 0.3669, 0.8837], ["O", 0.8485, 0.6581, 0.6826], ["O", 0.1141, 0.6587, 0.8477], ["O", 0.8324, 0.6617, 0.6249], ["Ca", 0.171, 0.517, 0.6572], ["Sc", 0.267, 0.8792, 0.7112], ["O", 0.742, 0.1265, 0.6756], ["O", 0.4836, 0.399, 0.8715], ["Sc", 0.8273, 0.3065, 0.6479], ["Sc", 0.5465, 0.4032, 0.8323], ["Sc", 0.492, 0.8433, 0.6483], ["O", 0.9613, 0.0651, 0.6916], ["O", 0.9746, 0.9897, 0.9628], ["Sc", 0.2128, 0.7634, 0.8108], ["Sc", 0.3654, 0.1632, 0.8692], ["O", 0.5189, 0.5062, 0.6286], ["Ca", 0.1572, 0.9947, 0.9366], ["Ca", 0.4624, 0.1409, 0.6583], ["O", 0.7584, 0.5336, 0.8482], ["O", 0.9739, 0.0227, 0.8317], ["Sc", 0.1663, 0.6906, 0.9432], ["Sc", 0.4543, 0.8316, 0.7707], ["Ca", 0.3941, 0.3312, 0.9293], ["Sc", 0.838, 0.498, 0.9388], ["Sc", 0.6024, 0.9799, 0.7069], ["Sc", 0.1202, 0.7759, 0.8825], ["Sc", 0.8148, 0.9995, 0.6548], ["Sc", 0.9637, 0.5819, 0.7037], ["Ca", 0.7443, 0.6941, 0.8793], ["O", 0.0318, 0.3181, 0.7447], ["Sc", 0.9189, 0.4963, 0.8361], ["O", 0.8353, 0.6578, 0.9657], ["Ca", 0.1791, 0.1938, 0.6573], ["O", 0.191, 0.9699, 0.854], ["O", 0.4993, 0.5034, 0.9642], ["O", 0.6345, 0.8367, 0.7904], ["Sc", 0.6019, 0.6556, 0.7721], ["O", 0.3384, 0.1634, 0.9634], ["O", 0.6624, 0.8311, 0.9658], ["O", 0.5642, 0.2254, 0.8483], ["O", 0.186, 0.832, 0.6268], ["O", 0.6948, 0.5285, 0.9143], ["O", 0.743, 0.1637, 0.7319], ["Ca", 0.8734, 0.8308, 0.7149], ["O", 0.1738, 0.3319, 0.9619], ["O", 0.5133, 0.0095, 0.6255], ["O", 0.3444, 0.6733, 0.6272], ["O", 0.4766, 0.6646, 0.7416], ["O", 0.416, 0.9303, 0.805], ["O", 0.2185, 0.1603, 0.8979], ["O", 0.4956, 0.9913, 0.9648], ["O", 0.8455, 0.1617, 0.6247], ["O", 0.6732, 0.3382, 0.9653], ["O", 0.6816, 0.0155, 0.846], ["O", 0.0127, 0.6072, 0.9121], ["Sc", 0.6715, 0.6591, 0.9453], ["O", 0.4345, 0.9359, 0.6811], ["Sc", 0.9242, 0.229, 0.7075], ["Sc", 0.6794, 0.5129, 0.6508], ["O", 0.7886, 0.7015, 0.7558], ["O", 0.3337, 0.2127, 0.8227], ["O", 0.6553, 0.0303, 0.9151], ["O", 0.8424, 0.3299, 0.8608], ["O", 0.7828, 0.1635, 0.7962], ["Sc", 0.6044, 0.162, 0.938], ["Ca", 0.4822, 0.8234, 0.93], ["Ca", 0.2266, 0.5377, 0.7365], ["O", 0.6671, 0.8513, 0.6262], ["O", 0.1645, 0.3441, 0.6276], ["O", 0.6732, 0.3372, 0.6275], ["O", 0.9397, 0.5015, 0.7935], ["O", 0.1849, 0.6641, 0.6988], ["O", 0.5849, 0.372, 0.6841], ["Sc", 0.1445, 0.0271, 0.8112], ["O", 0.8573, 0.473, 0.7388], ["Sc", 0.5897, 0.1247, 0.8146], ["O", 0.3232, 0.6683, 0.9635], ["Sc", 0.0415, 0.0364, 0.8752], ["Sc", 0.7709, 0.1393, 0.8806], ["Sc", 0.8721, 0.3202, 0.7666], ["O", 0.6446, 0.845, 0.6832], ["O", 0.2369, 0.36, 0.698], ["O", 0.1528, 0.8327, 0.9667], ["O", 0.9778, 0.8506, 0.8944]]}, "definitions": "The barrier for holes is the channel's valence edge less the insulator's, and that for electrons is the insulator's conduction edge less the channel's. By our own rule, the glass's valence edge passes over one filled level for every 20 anions, which in oxides usually puts it 0.2 to 0.7 eV under the highest, and with nitrogen can put it further. Its conduction edge passes over up to as many empty levels that are spread over fewer than ten atoms.", "run_times": ["r²SCAN and HSE06 on the channel's crystal (8 atoms): 8 s on 16 vCPUs (Intel Xeon).", "melt, quench and vibrations of the glass with PET-MAD, 6 runs (108 atoms): 1,575 to 2,418 s each on 4 vCPUs (AMD EPYC, Intel Xeon).", "r²SCAN relaxation of the glass in the DFT code, 6 runs (108 atoms): 128 to 762 s each on 16 vCPUs (AMD EPYC, Intel Xeon).", "levels of the glass in the DFT code, once with HSE06 and twice with dielectric-dependent PBE0, 6 runs (108 atoms): 433 to 566 s each on 16 vCPUs (AMD EPYC, Intel Xeon).", "melt and quench of the insulator on the channel with PET-MAD, 10 runs (281 atoms): 649 to 3,002 s each on 16 vCPUs (AMD EPYC, Intel Xeon).", "r²SCAN relaxation of the stack in the DFT code, 10 runs (377 atoms): 281 to 489 s each on 16 vCPUs (Intel Xeon)."]}